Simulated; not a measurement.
{"formula": "MnRhTaO6", "space_group": "P4_2nm", "property": "magnetic ground state among collinear orders", "method": {"name": "r²SCAN+U (U = 1.7 eV on Mn)", "program": "dft", "known_error": "On oxides and halides with a U in our tests, it told rightly whether a magnet has a net moment or is an antiferromagnet in 158 of 184, missed measured ordered moments by 0.3 μB on average, and gave an order to 10 of 11 that really have none. Its competing phases and elements may have used any of our builds. Put on one zero, their energies agreed within 0.13 meV per atom in nine of ten, but about one magnetic run in fifty ended in another state."}, "notes": ["The moments are spins alone, and a site's is that within a sphere whose radius is about 0.4 of its atom's shortest bond.", "The values with spin–orbit coupling rest on a further run, with no atom moved and the spins started along c. All the others leave it out.", "In our tests on oxides, the gap in r²SCAN with a U missed measured ones by 0.5 eV on average, and was about as often too wide as too narrow."], "caution": "Some of these results are doubtful; see the notes after them.", "structure": {"cell": {"a": 4.61, "c": 8.92}, "sites": [["Mn", "2a", 0, 0, 0], ["Rh", "2a", 0, 0, 0.3366], ["Ta", "2a", 0, 0, 0.6613], ["O", "4c", 0.1928, 0.1928, 0.1602], ["O", "4c", 0.1896, 0.1896, 0.8365], ["O", "4c", 0.2099, 0.2099, 0.5064]], "relaxed_in": "r²SCAN+U (U = 1.7 eV on Mn)", "starting_structure": "a calculated one from the Alexandria database"}, "values": {"magnetic_order": "antiferromagnetic", "kind_of_order_is_decided_in_this_method": true, "net_moment_μB_per_formula_unit": 0.0, "site_moments_μB": {"Mn": [2.63, -2.63]}, "with_spin_orbit": {"sizes_of_spin_moments_μB": {"Mn": 2.63}}, "without_it_on_the_same_k_points": {"sizes_of_spin_moments_μB": {"Mn": 2.63}}, "list_of_orders": [{"order": "the ground state's order (spins opposed in half of the Mn–Mn pairs at 4.61 Å and half at 5.52 Å)", "energy_meV_per_magnetic_atom": -8.6}, {"order": "spins opposed in all of the Mn–Mn pairs at 4.61 Å and half at 5.52 Å", "energy_meV_per_magnetic_atom": -4.1}, {"order": "spins opposed in none of the Mn–Mn pairs at 4.61 Å and all at 5.52 Å", "energy_meV_per_magnetic_atom": -2.0}, {"order": "spins opposed in none of the Mn–Mn pairs at 4.61 Å and half at 5.52 Å", "energy_meV_per_magnetic_atom": -1.0}, {"order": "parallel spins", "energy_meV_per_magnetic_atom": 0}]}, "ground_state": {"method": "r²SCAN+U", "program": "dft", "energy_above_hull_meV_per_atom": 22}, "notes_on_the_results": {"notes": ["By their coarse meshes of k-points, the list's energies can be several meV off.", "Spins are opposed in half of the Mn–Mn pairs at 4.61 Å and in half at 5.52 Å. The spins form (100) layers 2.3 Å apart, two up and two down.", "This is the lowest state found from eight collinear starts. The list's distances and energies, per Mn, are from rougher runs with fewer k-points, on the structure relaxed from parallel spins. With the full k-points, and relaxed only where that promised a gain, this state lies 8.6 meV per Mn below parallel spins. Relaxing this order promised next to no gain, so its structure is the one to which the parallel start relaxed. The list leaves out the state without moments, which lies at +2496."]}}